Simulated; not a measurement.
{"material": "Sc(0001) on B-ended ZrB₂(0001) (aluminium diboride structure)", "family": "metal films on borides", "design": {"metal": "Sc(0001)", "substrate": "ZrB2(0001):B"}, "interface": "Sc(0001) on B-ended ZrB₂(0001) (aluminium diboride structure)", "metal_structure": "hcp", "model": "A clean film on a clean face, at 0 K. It is strained to a common cell with at least six of its atoms to a layer, and never to a smaller one or a multiple of that, even where the two lattices match, so it usually meets the face at many different sites. The work of adhesion is the work to part them, or twice the metal's surface energy if that is less. The contact angle follows from it by the Young–Dupré equation.", "method": "r²SCAN+rVV10 with PAW at 450 eV, in the DFT code. The learned potential PET-MAD searched for the face's reconstruction and the film's placing, and DFT relaxed the lowest that it found, with the ceramic's lower half held and the film's outer layers rigid. There is no dipole correction. Each material's crystal and surface energy, and an insulator's band edges, were calculated once beforehand, and aren't among this design's timed runs.", "check_against_measurements": {"summary": "The work of adhesion was compared with published wetting, mostly read at second hand (Samsonov 1973, Passerone 2006 and 2007, and others). Nearly all is of liquid drops, whose works were divided by 0.78, the median ratio of the liquids' measured tensions to the calculated surface energies. On 18 pairs, changes were 1.21 J/m² off, against 1.36 for predicting none. All 18 were calculated to wet fully, though 13 were measured at over 90°, perhaps on oxidised faces. Each value is then twice the metal's surface energy, whatever the substrate. With one disputed pair, Cu on TiB₂, the method is no better than predicting no change. The height is unchecked. Those pairs are all on TiB₂, ZrB₂ and HfB₂, so the other borides are unchecked, as are films of Sb, Bi and compounds.", "properties": {"work of adhesion": {"bar": "missed, with an error in a change of 1.21 J/m² where at most 0.45 was allowed, and 55% of signs right where 80% were needed", "least_change_taken_as_resolved": "1.3 J/m²"}}}, "known_limit": "The work to part is the strained film's, while the metal's surface energy is the unstrained one. The contact angle, the cap on the work of adhesion and any interface energy therefore mix the two, and may be biased where the strain changes the film's area by over 5%, as it does in this cell. The size of that bias wasn't calculated.", "caution": "Some of these results are doubtful; see the notes after them.", "work_of_adhesion_J_per_m2": 3.0, "work_to_part_J_per_m2": 7.58, "work_to_part_before_sides_relax_J_per_m2": 8.03, "work_to_part_by_PET_MAD_J_per_m2": 6.79, "contact_angle_degrees": 0, "metal_surface_energy_J_per_m2": 1.5, "ceramic_surface_energy_mean_of_both_faces_J_per_m2": 4.35, "first_layer_above_highest_ceramic_atom_angstrom": 1.69, "first_layer_to_nearest_ceramic_atom": {"Sc–B": {"least_angstrom": 2.47, "mean_angstrom": 2.48}, "Sc–Zr": {"least_angstrom": 3.46, "mean_angstrom": 3.48}}, "in_the_top_angstrom_of_a_cell_of_the_bare_face": "2 B", "area_angstrom2": 60.7, "film_principal_strains": [-0.0467, -0.0467], "angle_as_laid_between_film_shortest_in_plane_bond_and_face_shortest_repeat_degrees": 21.8, "k_mesh": [4, 4, 1], "structure_relaxed_by_PET_MAD": {"cell_angstrom": [[-7.91, 2.74, 0.0], [-6.328, -5.48, 0.0], [0.0, 0.0, 29.695]], "elements": ["B", "B", "B", "B", "B", "B", "B", "B", "B", "B", "B", "B", "B", "B", "Zr", "Zr", "Zr", "Zr", "Zr", "Zr", "Zr", "B", "B", "B", "B", "B", "B", "B", "B", "B", "B", "B", "B", "B", "B", "Zr", "Zr", "Zr", "Zr", "Zr", "Zr", "Zr", "B", "B", "B", "B", "B", "B", "B", "B", "B", "B", "B", "B", "B", "B", "Zr", "Zr", "Zr", "Zr", "Zr", "Zr", "Zr", "Sc", "Sc", "Sc", "Sc", "Sc", "Sc", "Sc", "Sc", "Sc", "Sc", "Sc", "Sc", "Sc", "Sc", "Sc", "Sc", "Sc", "Sc", "Sc", "Sc", "Sc", "Sc", "Sc", "Sc", "Sc", "Sc", "Sc", "Sc"], "positions_angstrom": [[-4.748, 0.915, 14.311], [-9.488, -1.829, 14.311], [-7.91, -4.568, 14.314], [-6.325, -1.826, 14.306], [-12.651, -1.823, 14.312], [-3.159, -1.827, 14.313], [-7.907, 0.918, 14.314], [-9.491, -3.655, 14.312], [-7.908, -0.917, 14.313], [-6.322, -3.651, 14.314], [-4.748, -0.911, 14.313], [-11.069, -0.913, 14.312], [-1.58, -0.912, 14.306], [-6.327, 1.829, 14.312], [-11.073, -2.739, 12.515], [-9.49, 0.001, 12.517], [-7.908, -2.74, 12.517], [-6.327, 0.002, 12.517], [-4.744, -2.738, 12.517], [-3.164, 0.001, 12.517], [-7.908, 2.742, 12.517], [-4.745, 0.914, 10.738], [-9.49, -1.826, 10.738], [-7.909, -4.566, 10.738], [-6.327, -1.826, 10.738], [-12.654, -1.825, 10.738], [-3.162, -1.825, 10.738], [-7.909, 0.915, 10.738], [-9.491, -3.653, 10.739], [-7.909, -0.913, 10.739], [-6.327, -3.653, 10.739], [-4.745, -0.913, 10.739], [-11.073, -0.913, 10.739], [-1.581, -0.913, 10.738], [-6.327, 1.827, 10.739], [-11.074, -2.74, 8.962], [-9.492, 0.0, 8.962], [-7.91, -2.74, 8.962], [-6.328, 0.0, 8.962], [-4.746, -2.74, 8.962], [-3.164, 0.0, 8.962], [0.0, 0.0, 8.962], [-4.746, 0.914, 7.189], [-9.492, -1.826, 7.189], [-7.91, -4.566, 7.189], [-6.328, -1.826, 7.189], [-12.655, -1.826, 7.189], [-3.164, -1.826, 7.189], [-7.91, 0.914, 7.189], [-9.493, -3.654, 7.189], [-7.911, -0.914, 7.189], [-6.329, -3.654, 7.189], [-4.747, -0.914, 7.189], [-11.074, -0.914, 7.189], [-1.583, -0.914, 7.189], [-6.329, 1.826, 7.189], [-11.074, -2.74, 5.5], [-9.492, -0.0, 5.5], [-7.91, -2.74, 5.5], [-6.328, -0.0, 5.5], [-4.746, -2.74, 5.5], [-3.164, 0.0, 5.5], [-0.0, 0.0, 5.5], [-11.069, -2.74, 15.997], [-6.349, -0.004, 16.018], [-3.173, -0.014, 16.012], [-7.892, -2.759, 16.017], [-4.732, -2.718, 16.02], [-9.469, 0.0, 16.014], [-14.242, -2.722, 16.013], [-11.081, -2.746, 19.005], [-8.148, -1.526, 18.916], [-5.154, -0.416, 18.914], [-2.238, 0.799, 18.924], [-5.696, -3.56, 18.914], [-10.662, 0.397, 18.923], [-7.685, 1.519, 18.923], [-9.954, -1.319, 21.603], [-7.016, -0.144, 21.603], [-4.078, 1.03, 21.603], [-7.468, -3.276, 21.603], [-4.53, -2.102, 21.603], [-9.502, 1.813, 21.603], [-12.892, -2.493, 21.603], [-11.084, -2.754, 24.195], [-8.146, -1.58, 24.195], [-5.208, -0.405, 24.195], [-2.27, 0.769, 24.195], [-5.66, -3.537, 24.195], [-10.632, 0.378, 24.195], [-7.694, 1.552, 24.195]]}, "structure_relaxed_by_DFT": {"cell_angstrom": [[-7.91, 2.74, 0.0], [-6.328, -5.48, 0.0], [0.0, 0.0, 29.695]], "elements": ["B", "B", "B", "B", "B", "B", "B", "B", "B", "B", "B", "B", "B", "B", "Zr", "Zr", "Zr", "Zr", "Zr", "Zr", "Zr", "B", "B", "B", "B", "B", "B", "B", "B", "B", "B", "B", "B", "B", "B", "Zr", "Zr", "Zr", "Zr", "Zr", "Zr", "Zr", "B", "B", "B", "B", "B", "B", "B", "B", "B", "B", "B", "B", "B", "B", "Zr", "Zr", "Zr", "Zr", "Zr", "Zr", "Zr", "Sc", "Sc", "Sc", "Sc", "Sc", "Sc", "Sc", "Sc", "Sc", "Sc", "Sc", "Sc", "Sc", "Sc", "Sc", "Sc", "Sc", "Sc", "Sc", "Sc", "Sc", "Sc", "Sc", "Sc", "Sc", "Sc", "Sc", "Sc"], "positions_angstrom": [[-4.75, 0.913, 14.304], [-9.491, -1.831, 14.304], [-7.913, -4.57, 14.305], [-6.329, -1.828, 14.302], [-12.654, -1.825, 14.304], [-3.162, -1.828, 14.305], [-7.911, 0.915, 14.305], [-9.495, -3.657, 14.303], [-7.91, -0.917, 14.306], [-6.327, -3.652, 14.306], [-4.75, -0.914, 14.306], [-11.071, -0.915, 14.303], [-1.583, -0.914, 14.302], [-6.33, 1.829, 14.303], [-11.074, -2.741, 12.506], [-9.492, -0.0, 12.512], [-7.91, -2.74, 12.511], [-6.328, -0.002, 12.511], [-4.747, -2.74, 12.512], [-3.164, -0.001, 12.512], [-7.911, 2.739, 12.512], [-4.746, 0.912, 10.738], [-9.492, -1.827, 10.738], [-7.91, -4.568, 10.738], [-6.328, -1.827, 10.738], [-12.656, -1.827, 10.738], [-3.164, -1.827, 10.738], [-7.91, 0.913, 10.738], [-9.492, -3.654, 10.737], [-7.91, -0.914, 10.738], [-6.328, -3.654, 10.738], [-4.747, -0.914, 10.738], [-11.074, -0.913, 10.738], [-1.583, -0.914, 10.738], [-6.329, 1.826, 10.737], [-11.074, -2.74, 8.962], [-9.492, 0.0, 8.962], [-7.91, -2.74, 8.962], [-6.328, 0.0, 8.962], [-4.746, -2.74, 8.962], [-3.164, 0.0, 8.962], [0.0, 0.0, 8.962], [-4.746, 0.914, 7.189], [-9.492, -1.826, 7.189], [-7.91, -4.566, 7.189], [-6.328, -1.826, 7.189], [-12.655, -1.826, 7.189], [-3.164, -1.826, 7.189], [-7.91, 0.914, 7.189], [-9.493, -3.654, 7.189], [-7.911, -0.914, 7.189], [-6.329, -3.654, 7.189], [-4.747, -0.914, 7.189], [-11.074, -0.914, 7.189], [-1.583, -0.914, 7.189], [-6.329, 1.826, 7.189], [-11.074, -2.74, 5.5], [-9.492, 0.0, 5.5], [-7.91, -2.74, 5.5], [-6.328, 0.0, 5.5], [-4.746, -2.74, 5.5], [-3.164, 0.0, 5.5], [-0.0, 0.0, 5.5], [-11.075, -2.741, 15.971], [-6.347, 0.0, 15.998], [-3.176, -0.016, 15.995], [-7.903, -2.757, 15.998], [-4.737, -2.727, 15.999], [-9.475, -0.003, 15.996], [-14.247, -2.725, 15.996], [-11.084, -2.75, 18.968], [-8.151, -1.511, 18.905], [-5.146, -0.428, 18.905], [-2.225, 0.812, 18.889], [-5.71, -3.569, 18.904], [-10.683, 0.399, 18.889], [-7.681, 1.5, 18.889], [-9.953, -1.316, 21.569], [-7.015, -0.142, 21.569], [-4.077, 1.032, 21.569], [-7.467, -3.274, 21.569], [-4.529, -2.099, 21.569], [-9.501, 1.815, 21.569], [-12.891, -2.491, 21.569], [-11.083, -2.752, 24.161], [-8.145, -1.578, 24.161], [-5.207, -0.403, 24.161], [-2.269, 0.771, 24.161], [-5.659, -3.535, 24.161], [-10.631, 0.38, 24.161], [-7.693, 1.554, 24.161]]}, "work_of_adhesion_is_capped": "The calculated work to part is larger than the metal's own work of cohesion, so the work of adhesion is the latter. The work to part is the interface's, and a margin of under about 0.1 J/m² doesn't settle which would break first.", "notes_on_the_results": {"warnings": ["The first layer's atoms have moved sideways against one another by 1.1 Å in rms, so that layer has turned or rearranged under the rest of the film, and the results are for that structure. In PET-MAD this placing takes 6.79 J/m² to part, against a median of 6.78 for all 16.", "Relaxed from where they part, the two sides would give 7.76 J/m². The work to part is less, since a side lies lower when it's relaxed as it was first made."]}, "run_times": ["search of a film's placings with PET-MAD (91 atoms): 65 s on 16 vCPUs (AMD EPYC).", "r²SCAN+rVV10 relaxation of a slab, 5 runs (28 to 91 atoms): 23 to 164 s each on 16 vCPUs (AMD EPYC, Intel Xeon)."]}